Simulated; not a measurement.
{"formula": "Na5AgO4", "space_group": "C2/m", "property": "orbital make-up of the electronic states", "method": {"name": "r²SCAN, with Löwdin's projections of the states", "program": "our DFT code", "known_error": "In our tests on 61 crystals, our DFT code and VASP agreed within 0.05 eV on a centre and 1 point on a share nine times in ten, but another choice of orbitals often changes a share by 10 to 60% of itself, and typically moves a centre by 0.1 eV, or by 0.3 for an early metal's d and 0.7 for a metal's p."}, "notes": ["Our DFT code projects the states on free atoms' orbitals, made orthogonal by Löwdin's method, and our own script averages over energy, so counts and shares are approximate.", "A shell's centre is the mean energy of the middle 80% of its filled states, over all its element's atoms, and its marks are the means around their 10% and 90% points. Its count includes its share of the bonds, so a formally empty shell has one too.", "What a shell has below the lowest energy that is counted, as in the 2s bands of N, O and F, is left out, so its count can be short.", "Energies are from the valence-band top, and states are counted down to −12 eV. A shell may have gaps between its marks, so its centre is a mean and needn't be a level. Weight in a distant band can pull a mark far out, and the centre too.", "The shares of the highest filled and the lowest empty state are means over any states that are degenerate with them. Those within 0.3 eV can differ, since a flatter band nearby can outweigh that state.", "The rest of the states lies in shells that aren't named, such as most elements' outer s, or in no orbital, as between the atoms. Most metals' empty p shells aren't projected on, so their neighbours' counts and shares take in part of that weight.", "The remaining notes are on the crystal's structure and ground state.", "In our tests on oxides and fluorides of Cu or Ag that is beyond divalent, the gap in r²SCAN was typically 45 to 65% narrower than HSE06's, which may itself be too wide."], "structure": {"cell": {"a": 5.475, "b": 10.263, "c": 5.478, "beta": 108.43}, "sites": [["Na", "2a", 0, 0, 0], ["Na", "4g", 0, 0.295, 0], ["Na", "4h", 0, 0.1913, 0.5], ["Ag", "2d", 0, 0.5, 0.5], ["O", "8j", 0.2225, 0.3607, 0.7325]], "relaxed_in": "r²SCAN", "starting_structure": "a calculated one, made by putting other elements into a structure from the Materials Project or the Crystallography Open Database and relaxing it with the learned potential PET-OMat"}, "values": {"filled_shells": {"Ag 4d": {"electrons_per_atom": 9.1, "centre_eV": -4.02, "lower_mark_eV": -4.8, "upper_mark_eV": -1.3}, "O 2p": {"electrons_per_atom": 5.2, "centre_eV": -1.06, "lower_mark_eV": -3.4, "upper_mark_eV": -0.1}}, "shares_within_0.3_eV_of_the_valence_band_top_percent": {"O 2p": 90, "Ag 4d": 8, "the rest": 3}, "shares_within_0.3_eV_of_the_conduction_band_bottom_percent": {"O 2p": 57, "Ag 4d": 30, "the rest": 13}, "shares_of_the_highest_filled_state_percent": {"O 2p": 81, "Ag 4d": 17, "the rest": 2}, "shares_of_the_lowest_empty_state_percent": {"O 2p": 53, "Ag 4d": 31, "the rest": 17}}, "ground_state": {"method": "r²SCAN", "program": "our DFT code", "energy_above_hull_meV_per_atom": 0, "magnetic_order": "none"}, "run_times": {"this_property": ["Our DFT code, r²SCAN single point with density of states (10 atoms, 180 k-points, 1,584-point k-mesh for the density of states): 35 s on 16 vCPUs (Intel Xeon)."]}}